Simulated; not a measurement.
{"material": "monolayer h-BN on In(101)", "family": "monolayer boron nitride on conductors", "design": {"channel": "h-BN", "contact": "In", "face": null}, "system": "monolayer h-BN on In(101)", "channel": "h-BN", "contact": "In", "contact_structure": "body-centred tetragonal", "contact_face": "(101)", "method": "One unstrained sheet on a slab of the contact, relaxed in r²SCAN+rVV10 by our DFT code, with 0.1 eV of Gaussian smearing, from a structure that the learned potential PET-MAD had chosen and relaxed. The free sheet's HSE06 band edges, with spin–orbit shifts from r²SCAN in VASP, are placed by the electrostatic potential at the sheet's innermost atoms. The values are the cells' weighted mean.", "check_against_measurements": {"summary": "Against published spectra on nine clean conductors (graphite, and faces of Cu, Ni, Pt, Ir, Rh and Ru, such as those of Fernandez et al.), the hole barriers were all too low, by 0.49 eV on average. The change from one contact to another was 0.40 eV off (root mean square), against 0.93 for predicting no change, or 0.39 against 0.52 without Ni. Rh counts at the upper of its two bands, and Ru at an upper band that was read by eye from a figure of Brugger et al. (2008). With the value that they state, the change is 1.14 eV off, against 1.44. A tenth measured contact gave no result. The other properties, the metallic compounds and the layered conductors but graphite weren't compared. These figures are from single relaxations, with no second start close to the contact.", "properties": {"hole barrier": {"bar": "missed, with an error in a change of 1.14 eV if Ru counts at its source's own value, against a bar of 0.40 and 1.44 for predicting no change, though the least resolved change rests on the 0.40 eV that its upper band gives", "least_change_taken_as_resolved": "0.4 eV"}}}, "known_limit": "A grown sheet's large moiré, with its tightly and loosely bound regions, isn't represented. Free h-BN's calculated conduction edge lies at Γ and near the vacuum level, so it is probably a diffuse state outside the sheet, which a contact would move. It was shifted rigidly all the same. The barrier to the sheet's own band at K is about 0.5 eV higher. The relaxation finds one minimum, from a learned potential's choice, though the sheet may have both a close one and a distant one.", "limits": "This is an ideal, clean and static contact to an undoped sheet, unlike a metal that is evaporated straight onto one. The free sheet's edges are moved rigidly, which leaves out the contact's screening of the gap and the mixing of their states. Barriers read from transistors can be far lower. Only pure Fe, Co and Ni have spin, and no charge density wave is looked for. The sheet can shift one thin slab's work function by up to about 0.3 eV.", "definitions": "The electron barrier is the sheet's conduction edge less the Fermi level, and the hole barrier the Fermi level less its valence edge. The spacing is between the two facing planes of atoms. The work of separation parts the two without letting either relax.", "free_sheet": {"structure": "honeycomb", "lattice_A": [2.499, 2.499], "ionisation_energy_eV": 6.576, "electron_affinity_eV": 0.955}, "values": {"electron_barrier_eV": 2.513, "hole_barrier_eV": 3.108, "work_function_of_slab_underside_eV": 3.919, "vacuum_level_change_on_adding_sheet_eV": -0.38, "rigid_work_of_separation_J_per_m2": 0.283, "spacing_between_outer_planes_A": 3.654}, "cells": [{"contact_thickness": "4 planes", "contact_strains": [0.03, -0.0336], "area_A2": 37.87, "weight": 0.5, "values": {"electron_barrier_eV": 2.469, "hole_barrier_eV": 3.152, "work_function_of_slab_underside_eV": 3.842, "vacuum_level_change_on_adding_sheet_eV": -0.347, "rigid_work_of_separation_J_per_m2": 0.286, "spacing_between_outer_planes_A": 3.641}, "largest_force_eV_per_A": 0.036, "structure_from_learned_potential": {"cell_A": [[-1.25, 6.494, 0.0], [-4.999, -4.329, 0.0], [0.0, 0.0, 25.641]], "symbols": ["B", "N", "B", "N", "B", "N", "B", "N", "B", "N", "B", "N", "B", "N", "In", "In", "In", "In", "In", "In", "In", "In", "In", "In", "In", "In", "In", "In", "In", "In"], "positions_A": [[-9.224, -2.588, 18.638], [-9.223, -1.145, 18.631], [-10.473, -0.424, 18.632], [-10.473, 1.019, 18.63], [-7.973, -0.425, 18.636], [-7.973, 1.018, 18.636], [-9.223, 1.739, 18.639], [-9.223, 3.184, 18.641], [-5.473, -0.424, 18.635], [-5.474, 1.019, 18.634], [-6.724, 1.74, 18.638], [-6.724, 3.183, 18.633], [-7.972, 3.905, 18.638], [-7.973, 5.348, 18.632], [-0.572, 3.15, 15.068], [-3.022, 1.02, 15.084], [0.174, -0.059, 15.065], [-2.398, -2.152, 15.065], [-2.275, 2.929, 12.359], [-4.774, 0.765, 12.359], [-1.65, -0.318, 12.359], [-4.15, -2.482, 12.359], [-3.925, 2.612, 9.721], [-1.426, 4.776, 9.721], [-3.3, -0.635, 9.721], [-0.801, 1.529, 9.721], [-5.575, 2.294, 7.0], [-3.076, 4.459, 7.0], [-4.95, -0.953, 7.0], [-2.451, 1.212, 7.0]]}, "structure_after_dft": {"cell_A": [[-1.25, 6.494, 0.0], [-4.999, -4.329, 0.0], [0.0, 0.0, 25.641]], "symbols": ["B", "N", "B", "N", "B", "N", "B", "N", "B", "N", "B", "N", "B", "N", "In", "In", "In", "In", "In", "In", "In", "In", "In", "In", "In", "In", "In", "In", "In", "In"], "positions_A": [[-9.222, -2.589, 18.652], [-9.222, -1.146, 18.658], [-10.472, -0.424, 18.653], [-10.472, 1.019, 18.658], [-7.972, -0.424, 18.65], [-7.972, 1.019, 18.656], [-9.222, 1.74, 18.652], [-9.222, 3.183, 18.657], [-5.473, -0.424, 18.65], [-5.473, 1.019, 18.656], [-6.723, 1.74, 18.65], [-6.722, 3.184, 18.658], [-7.972, 3.905, 18.652], [-7.972, 5.348, 18.656], [-0.485, 3.222, 15.017], [-2.96, 1.069, 15.009], [0.196, -0.012, 15.013], [-2.333, -2.143, 15.012], [-2.275, 2.929, 12.354], [-4.774, 0.765, 12.354], [-1.65, -0.318, 12.354], [-4.15, -2.482, 12.354], [-3.925, 2.612, 9.688], [-1.426, 4.776, 9.688], [-3.3, -0.635, 9.688], [-0.801, 1.529, 9.688], [-5.575, 2.294, 7.023], [-3.076, 4.459, 7.023], [-4.95, -0.953, 7.023], [-2.451, 1.212, 7.023]]}}, {"contact_thickness": "5 planes", "contact_strains": [0.03, -0.0336], "area_A2": 37.87, "weight": 0.5, "values": {"electron_barrier_eV": 2.557, "hole_barrier_eV": 3.064, "work_function_of_slab_underside_eV": 3.996, "vacuum_level_change_on_adding_sheet_eV": -0.413, "rigid_work_of_separation_J_per_m2": 0.28, "spacing_between_outer_planes_A": 3.666}, "largest_force_eV_per_A": 0.009, "structure_from_learned_potential": {"cell_A": [[-1.25, 6.494, 0.0], [-4.999, -4.329, 0.0], [0.0, 0.0, 28.387]], "symbols": ["B", "N", "B", "N", "B", "N", "B", "N", "B", "N", "B", "N", "B", "N", "In", "In", "In", "In", "In", "In", "In", "In", "In", "In", "In", "In", "In", "In", "In", "In", "In", "In", "In", "In"], "positions_A": [[-5.538, 1.814, 21.384], [-5.537, 3.258, 21.38], [-6.788, 3.978, 21.385], [-6.788, 5.423, 21.387], [-4.288, 3.979, 21.383], [-4.288, 5.422, 21.378], [-5.537, 6.144, 21.384], [-5.537, 7.587, 21.38], [-1.79, 3.98, 21.385], [-1.788, 5.423, 21.38], [-3.038, 6.144, 21.381], [-3.038, 7.587, 21.379], [-4.288, 8.309, 21.383], [-4.288, 9.752, 21.381], [-0.559, 3.265, 17.822], [-3.072, 1.073, 17.808], [0.064, 0.044, 17.812], [-2.405, -2.158, 17.809], [-2.275, 2.929, 15.087], [-4.774, 0.765, 15.087], [-1.65, -0.318, 15.087], [-4.15, -2.482, 15.087], [-3.925, 2.612, 12.409], [-1.426, 4.776, 12.409], [-3.3, -0.635, 12.409], [-0.801, 1.529, 12.409], [-5.575, 2.294, 9.74], [-3.076, 4.459, 9.74], [-4.95, -0.953, 9.74], [-2.451, 1.212, 9.74], [-0.977, -0.188, 7.0], [-3.476, -2.353, 7.0], [-1.602, 3.059, 7.0], [-4.101, 0.894, 7.0]]}, "structure_after_dft": {"cell_A": [[-1.25, 6.494, 0.0], [-4.999, -4.329, 0.0], [0.0, 0.0, 28.387]], "symbols": ["B", "N", "B", "N", "B", "N", "B", "N", "B", "N", "B", "N", "B", "N", "In", "In", "In", "In", "In", "In", "In", "In", "In", "In", "In", "In", "In", "In", "In", "In", "In", "In", "In", "In"], "positions_A": [[-5.537, 1.814, 21.441], [-5.537, 3.258, 21.444], [-6.787, 3.979, 21.439], [-6.787, 5.422, 21.439], [-4.288, 3.979, 21.441], [-4.287, 5.422, 21.445], [-5.536, 6.144, 21.44], [-5.537, 7.587, 21.444], [-1.788, 3.98, 21.44], [-1.788, 5.422, 21.445], [-3.038, 6.144, 21.442], [-3.038, 7.587, 21.444], [-4.287, 8.309, 21.441], [-4.287, 9.752, 21.444], [-0.452, 3.283, 17.776], [-2.947, 1.117, 17.775], [0.175, 0.032, 17.777], [-2.329, -2.131, 17.777], [-2.275, 2.929, 15.074], [-4.774, 0.765, 15.074], [-1.65, -0.318, 15.074], [-4.15, -2.482, 15.074], [-3.925, 2.612, 12.369], [-1.426, 4.776, 12.369], [-3.3, -0.635, 12.369], [-0.801, 1.529, 12.369], [-5.575, 2.294, 9.662], [-3.076, 4.459, 9.662], [-4.95, -0.953, 9.662], [-2.451, 1.212, 9.662], [-0.977, -0.188, 6.952], [-3.476, -2.353, 6.952], [-1.602, 3.059, 6.952], [-4.101, 0.894, 6.952]]}}], "run_times": ["starting structure from the learned potential PET-MAD, 2 runs (30 to 34 atoms): 21 to 23 s each on 16 vCPUs (AMD EPYC).", "r²SCAN+rVV10 relaxation in our DFT code, 2 runs (30 to 34 atoms): 83 to 169 s each on 16 vCPUs (Intel Xeon).", "r²SCAN+rVV10 single point in our DFT code, 2 runs (30 to 34 atoms): 49 to 62 s each on 16 vCPUs (AMD EPYC, Intel Xeon).", "r²SCAN+rVV10 single points on the whole and its two parts in our DFT code, 2 runs (30 to 34 atoms): 38 to 51 s each on 16 vCPUs (AMD EPYC)."]}